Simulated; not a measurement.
{"material": "amorphous SiO₂/largely crystalline HfO₂ with an oxide layer of 75% Ce and 25% Lu", "family": "dipole layers between amorphous silica and largely crystalline hafnia", "design": {"dopant": "Lu", "codopant": "Ce", "share": 75}, "added_cations_1e14_per_cm2": {"Ce": 5.44, "Lu": 1.81}, "method": "Learned potentials made this structure. NEP89 quenched the two films, and PET-MAD relaxed them, and then, with every mass set to 25 u, melted the middle of the stack at 5000 K, held it at 3200 K for 4.5 ps, cooled it to 1400 K in 9 ps and then to 100 K, and relaxed it. r²SCAN at 500 eV (PAW, Γ point, dipole correction) then relaxed it for up to 12 steps, towards 0.12 eV/Å. Atoms tagged 0 stayed where the potentials put them, and those tagged 2 moved as one body. The undoped stacks' and crystalline oxides' values were calculated beforehand in the DFT code, with the same PAW files. A threshold shift is the vacuum step of a blank, which is the same stack with a layer of HfO₂, less this stack's.", "check_against_measurements": "This method missed its check: for six elements, differences between mean shifts were 0.32 V off, where 0.25 was allowed and predicting no change gives 0.44. That supports a large change's direction, and not its size. The other quantities are unchecked. No measured shift was compared for Ce. No measured shift was compared for Lu.", "limits": "There is no silicon channel, gate metal or fixed charge, and the layer was put at the interface by hand. The potentials have no explicit long-range electrostatics. PET-MAD's energies favour large dipoles more than r²SCAN's do, so it probably exaggerates differences between layers. The slab's free faces can set its gap. The melt's height is fixed by an assumed volume for each oxide, which the added thickness mostly repeats.", "note": "This is one small glass. Its step scatters from glass to glass by 0.6 to 1.2 V, depending on the layer, so only the mean of many is a prediction. A state's shares are as the DFT code divides it among the atoms, and another division would give other shares.", "zero_of_the_shifts": "The blank only adds HfO₂ to HfO₂, which should shift nothing, yet its vacuum step lies 0.26 ± 0.05 V from that of the stack with no layer, for an unknown cause. So the zero of these shifts is unsure by about that much, and those from the blank were mostly more negative than the measured ones.", "threshold_shift_of_all_cells_V": {"mean": -0.427, "standard_error": 0.062, "cells": 127, "mean_from_the_stack_with_no_layer": -0.159}, "r2SCAN": {"vacuum_step_hafnia_less_silica_eV": -0.485, "slab_gap_eV": 1.61, "highest_filled_state_shares": {"O": 0.94, "Si": 0.0, "Hf": 0.04, "Ce": 0.01, "Lu": 0.0}, "lowest_empty_state_shares": {"O": 0.03, "Si": 0.0, "Hf": 0.0, "Ce": 0.97, "Lu": 0.0}, "threshold_shift_V": -0.881, "largest_force_left_eV_per_angstrom": 0.69, "dopants": {"Ce": {"effective_coordination_number": 4.93, "oxygen_bond_angstrom": 2.215, "share_of_its_oxygens_on_Si": 0.32, "share_of_its_oxygens_on_Hf": 0.55}, "Lu": {"effective_coordination_number": 4.79, "oxygen_bond_angstrom": 2.177, "share_of_its_oxygens_on_Si": 0.5, "share_of_its_oxygens_on_Hf": 0.3}}, "Si_O_Si_bridges": 42, "oxygens_on_one_Si": 12, "O_O_bonds": 0}, "structure_from_the_learned_potentials": {"cell_angstrom": [10.5, 10.5, 30.0], "elements": "O O O O O Si Si O Si Si Si Si O O O O O O Si O O O Si O Si Si O Si Si O O O O O O Si O O O O Si O O O O Si Si Si O O O Si Si Si O O O O O O O Si O O O Si O O Si Si O O Hf O O O Hf Hf O O O O Hf O O Hf O O Hf O Hf O O O Hf O O O O O Hf Hf O O O O O O O Hf O O O O O O O Hf Hf Hf Hf O O O O O Hf O O Hf Hf O O Hf Hf O O Hf Hf O Hf Hf O O O O O O O Ce O Ce Ce O O O O Ce Ce O Lu O O Lu O O Ce", "tags": "00011101110100101100001110110011101000110001010010101100001001111000111112211211212111211122221112222112222221121112112221112222221211211211122111111111111111111111111", "positions_angstrom": [[0.65, 7.372, 8.942], [7.923, 1.244, 9.171], [8.606, 9.774, 6.158], [2.652, 2.784, 13.459], [2.936, 9.696, 10.978], [8.246, 6.403, 10.13], [7.054, 9.508, 6.601], [7.19, 6.074, 11.314], [8.03, 2.841, 9.55], [6.202, 4.75, 11.308], [3.577, 5.791, 7.533], [6.819, 8.028, 19.586], [9.646, 9.429, 8.466], [1.666, 3.479, 5.606], [9.005, 7.799, 10.506], [0.365, 2.667, 7.704], [9.909, 6.276, 15.39], [2.333, 5.822, 11.546], [6.63, 6.561, 7.336], [2.725, 1.775, 7.228], [2.504, 6.864, 6.934], [7.392, 6.573, 8.781], [3.425, 9.251, 12.49], [1.492, 1.302, 11.656], [6.324, 2.765, 13.53], [6.426, 0.661, 8.908], [5.577, 0.436, 10.239], [9.743, 4.148, 11.486], [10.016, 9.482, 6.898], [9.395, 3.806, 5.833], [9.178, 2.839, 10.697], [9.452, 5.316, 10.337], [7.448, 10.278, 12.026], [0.58, 0.2, 6.715], [6.145, 4.237, 12.825], [1.262, 1.297, 7.717], [8.175, 3.65, 8.146], [7.003, 2.709, 5.907], [7.868, 2.353, 13.831], [4.808, 5.279, 10.73], [0.353, 3.848, 6.558], [1.536, 0.612, 9.146], [5.041, 6.431, 7.625], [5.703, 1.751, 12.446], [3.737, 4.37, 6.787], [2.569, 6.476, 13.049], [5.783, 1.675, 6.216], [3.136, 2.977, 6.222], [0.733, 3.761, 11.886], [4.432, 2.27, 5.489], [10.188, 1.485, 14.6], [7.929, 3.869, 6.56], [3.234, 5.001, 10.496], [1.616, 0.044, 10.647], [6.676, 9.743, 8.174], [6.801, 7.912, 6.431], [5.627, 1.62, 7.851], [6.175, 0.134, 5.774], [2.54, 2.676, 16.362], [0.434, 5.36, 7.174], [0.163, 8.031, 6.481], [10.218, 8.519, 9.666], [0.381, 9.474, 10.787], [6.777, 3.607, 10.288], [1.143, 7.068, 13.604], [0.928, 6.899, 7.387], [2.892, 5.455, 8.964], [7.207, 5.324, 6.449], [5.951, 0.278, 11.822], [2.037, 2.818, 11.971], [2.998, 3.402, 10.785], [9.766, 8.889, 14.104], [10.4, 2.791, 19.004], [1.536, 0.207, 22.498], [10.28, 8.312, 24.508], [9.164, 4.691, 12.905], [3.375, 8.065, 18.204], [3.284, 1.624, 22.981], [0.091, 9.478, 20.192], [10.29, 1.482, 20.859], [6.785, 0.254, 24.453], [6.457, 4.391, 19.79], [10.282, 6.872, 22.984], [1.51, 7.017, 18.966], [7.168, 1.743, 17.164], [8.518, 5.077, 20.285], [5.032, 7.987, 22.694], [4.55, 6.588, 18.676], [1.646, 0.253, 20.355], [7.647, 4.583, 16.468], [5.033, 9.46, 24.083], [8.544, 5.459, 22.499], [3.283, 0.255, 24.454], [8.53, 7.985, 22.697], [3.135, 2.926, 18.31], [3.302, 1.37, 20.94], [9.268, 0.879, 18.647], [6.779, 8.313, 24.511], [5.032, 2.738, 22.691], [6.784, 5.503, 24.453], [5.033, 4.21, 24.082], [1.586, 5.402, 20.265], [6.805, 6.771, 20.687], [10.286, 5.504, 24.458], [3.283, 5.505, 24.456], [3.284, 8.315, 24.509], [8.544, 0.207, 22.499], [1.535, 5.457, 22.499], [10.285, 0.253, 24.456], [10.182, 7.788, 19.182], [10.355, 4.174, 20.548], [8.533, 2.736, 22.696], [4.704, 1.495, 18.583], [2.383, 7.653, 16.514], [1.592, 1.517, 18.809], [1.532, 7.985, 22.698], [10.232, 6.642, 20.877], [0.784, 8.047, 15.517], [3.281, 6.875, 22.983], [6.78, 6.874, 22.984], [1.533, 9.46, 24.084], [7.578, 7.069, 14.413], [7.729, 10.245, 15.463], [0.944, 10.047, 16.102], [5.038, 0.211, 22.498], [10.285, 3.063, 24.506], [8.533, 9.459, 24.083], [6.781, 3.064, 24.507], [1.536, 2.736, 22.694], [1.535, 4.209, 24.083], [8.693, 0.187, 20.414], [3.285, 3.063, 24.508], [8.256, 8.792, 19.818], [4.836, 5.52, 20.29], [6.782, 1.626, 22.983], [8.919, 6.207, 18.7], [4.644, 9.308, 17.283], [8.536, 4.209, 24.083], [4.931, 0.362, 20.237], [6.845, 1.069, 20.724], [6.686, 3.502, 17.876], [10.284, 1.622, 22.982], [5.034, 5.46, 22.497], [4.705, 3.935, 17.366], [8.497, 3.479, 19.007], [3.399, 4.163, 20.032], [5.662, 9.046, 19.979], [5.552, 2.789, 14.923], [3.236, 5.512, 14.114], [9.322, 3.577, 15.164], [3.591, 7.677, 12.676], [9.416, 0.331, 16.649], [2.023, 0.99, 14.838], [6.832, 7.704, 18.005], [9.837, 8.322, 17.154], [9.99, 2.729, 16.895], [4.013, 0.57, 15.155], [8.068, 6.819, 16.538], [9.209, 7.01, 13.264], [3.068, 9.566, 19.63], [3.832, 3.918, 15.248], [2.31, 9.774, 13.536], [1.403, 4.131, 18.566], [8.677, 0.226, 13.6], [3.197, 6.597, 20.963], [4.926, 9.818, 12.603], [5.593, 0.398, 16.418]]}, "structure_after_r2SCAN": {"cell_angstrom": [10.5, 10.5, 30.0], "elements": "O O O O O Si Si O Si Si Si Si O O O O O O Si O O O Si O Si Si O Si Si O O O O O O Si O O O O Si O O O O Si Si Si O O O Si Si Si O O O O O O O Si O O O Si O O Si Si O O Hf O O O Hf Hf O O O O Hf O O Hf O O Hf O Hf O O O Hf O O O O O Hf Hf O O O O O O O Hf O O O O O O O Hf Hf Hf Hf O O O O O Hf O O Hf Hf O O Hf Hf O O Hf Hf O Hf Hf O O O O O O O Ce O Ce Ce O O O O Ce Ce O Lu O O Lu O O Ce", "tags": "00011101110100101100001110110011101000110001010010101100001001111000111112211211212111211122221112222112222221121112112221112222221211211211122111111111111111111111111", "positions_angstrom": [[0.65, 7.372, 8.942], [7.923, 1.244, 9.171], [8.606, 9.774, 6.158], [2.776, 2.835, 13.228], [2.912, 9.923, 11.177], [8.22, 6.387, 10.127], [7.054, 9.508, 6.601], [7.104, 6.063, 11.244], [8.045, 2.839, 9.54], [6.167, 4.715, 11.27], [3.577, 5.791, 7.533], [7.107, 8.408, 19.248], [9.646, 9.429, 8.466], [1.666, 3.479, 5.606], [9.017, 7.769, 10.505], [0.365, 2.667, 7.704], [9.859, 6.118, 15.102], [2.309, 5.822, 11.54], [6.63, 6.561, 7.336], [2.725, 1.775, 7.228], [2.504, 6.864, 6.934], [7.392, 6.573, 8.781], [3.492, 9.336, 12.602], [1.218, 1.339, 11.655], [6.733, 2.776, 13.388], [6.426, 0.661, 8.908], [5.626, 0.406, 10.266], [9.69, 4.224, 11.457], [10.016, 9.482, 6.898], [9.395, 3.806, 5.833], [9.222, 2.861, 10.659], [9.432, 5.296, 10.205], [7.59, 10.103, 11.913], [0.58, 0.2, 6.715], [6.116, 4.194, 12.797], [1.262, 1.297, 7.717], [8.175, 3.65, 8.146], [7.003, 2.709, 5.907], [8.335, 2.591, 13.287], [4.722, 5.106, 10.742], [0.353, 3.848, 6.558], [1.536, 0.612, 9.146], [5.041, 6.431, 7.625], [6.038, 1.661, 12.466], [3.737, 4.37, 6.787], [2.686, 6.514, 12.997], [5.783, 1.675, 6.216], [3.136, 2.977, 6.222], [0.605, 3.803, 12.082], [4.432, 2.27, 5.489], [10.436, 1.59, 14.437], [7.929, 3.869, 6.56], [3.144, 4.951, 10.478], [1.562, 0.096, 10.671], [6.676, 9.743, 8.174], [6.801, 7.912, 6.431], [5.627, 1.62, 7.851], [6.175, 0.134, 5.774], [2.777, 3.122, 16.121], [0.434, 5.36, 7.174], [0.163, 8.031, 6.481], [10.209, 8.506, 9.656], [0.378, 9.46, 10.787], [6.788, 3.566, 10.289], [1.287, 7.122, 13.597], [0.928, 6.899, 7.387], [2.892, 5.455, 8.964], [7.207, 5.324, 6.449], [6.108, 0.185, 11.819], [1.89, 2.837, 11.916], [2.69, 3.387, 10.612], [10.065, 9.16, 13.838], [10.716, 3.099, 18.681], [1.847, 0.58, 22.149], [10.591, 8.685, 24.159], [9.084, 5.017, 12.73], [3.647, 8.337, 18.004], [3.594, 1.996, 22.632], [0.406, 9.795, 19.84], [10.618, 1.826, 20.529], [7.095, 0.627, 24.104], [6.719, 4.636, 19.499], [10.592, 7.245, 22.636], [1.785, 7.373, 18.654], [7.5, 1.623, 17.072], [8.786, 5.32, 20.002], [5.342, 8.36, 22.345], [4.932, 6.91, 18.314], [1.951, 0.593, 20.023], [7.905, 4.601, 16.301], [5.343, 9.833, 23.734], [8.854, 5.831, 22.15], [3.593, 0.627, 24.105], [8.84, 8.357, 22.348], [3.435, 3.325, 18.053], [3.607, 1.743, 20.59], [9.695, 1.176, 18.354], [7.089, 8.686, 24.162], [5.343, 3.111, 22.342], [7.095, 5.876, 24.104], [5.344, 4.582, 23.733], [1.868, 5.76, 19.952], [7.086, 7.118, 20.31], [10.596, 5.876, 24.109], [3.594, 5.878, 24.107], [3.594, 8.687, 24.16], [8.854, 0.58, 22.15], [1.846, 5.83, 22.15], [10.596, 0.625, 24.107], [10.444, 8.121, 18.851], [10.647, 4.51, 20.226], [8.844, 3.108, 22.347], [5.134, 1.956, 18.342], [2.695, 7.966, 16.275], [1.954, 1.875, 18.487], [1.843, 8.358, 22.349], [10.526, 6.991, 20.536], [1.191, 8.508, 15.265], [3.592, 7.247, 22.634], [7.091, 7.247, 22.636], [1.844, 9.832, 23.735], [7.734, 7.456, 14.381], [7.966, 10.616, 14.914], [1.17, 10.36, 16.101], [5.348, 0.584, 22.149], [10.595, 3.436, 24.157], [8.844, 9.831, 23.734], [7.092, 3.437, 24.158], [1.846, 3.108, 22.345], [1.846, 4.582, 23.734], [9.012, 0.535, 20.085], [3.596, 3.436, 24.159], [8.555, 9.142, 19.493], [5.16, 5.877, 19.966], [7.093, 1.998, 22.634], [9.14, 6.486, 18.433], [4.767, 9.648, 16.96], [8.847, 4.582, 23.734], [5.24, 0.725, 19.941], [7.164, 1.429, 20.389], [6.902, 3.453, 17.749], [10.595, 1.995, 22.633], [5.345, 5.832, 22.148], [5.046, 4.188, 17.035], [8.767, 3.657, 18.787], [3.704, 4.542, 19.74], [5.945, 9.402, 19.668], [6.243, 2.811, 14.916], [3.473, 5.554, 13.983], [9.536, 3.86, 14.915], [3.632, 7.753, 12.529], [9.514, 0.524, 16.381], [2.194, 1.341, 14.898], [7.14, 8.22, 17.642], [10.103, 8.432, 16.776], [10.318, 2.994, 16.61], [4.273, 1.234, 14.901], [8.222, 6.854, 16.418], [9.321, 7.279, 13.17], [3.392, 9.923, 19.352], [4.33, 3.896, 14.931], [2.483, 9.731, 13.81], [1.705, 4.502, 18.279], [9.086, 0.472, 13.126], [3.519, 6.992, 20.584], [5.019, 9.858, 12.671], [5.91, 0.481, 15.947]]}, "run_times": ["melt and quench of 2 cells with the learned potential PET-MAD, 64 runs (167 atoms): 2,022 to 11,481 s each on 4 vCPUs (AMD EPYC, Intel Xeon).", "r²SCAN relaxation, 128 runs (167 atoms): 419 to 11,751 s each on 16 vCPUs (AMD EPYC, Intel Xeon).", "HSE06 single point, 4 runs (167 atoms): 603 to 1,278 s each on 16 vCPUs (AMD EPYC, Intel Xeon)."]}